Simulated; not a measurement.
{"formula": "Ca4IrAg", "space_group": "C2/c", "property": "relaxed structure and formation energy", "method": {"name": "r²SCAN", "program": "our DFT code", "known_error": "On alloys and other crystals with few anions or none in our tests, it missed measured formation enthalpies by 0.05 eV per atom and volumes by 1.5% on average. Its competing phases and elements may have used any of our builds. Put on one zero, their energies agreed within 0.13 meV per atom in nine of ten, but about one magnetic run in fifty ended in another state."}, "notes": ["A learned potential took the relaxation's first steps, and DFT finished it. No distortion of lower symmetry was looked for, except any that an order of spins or orbitals brings, so the crystal may be unstable against one.", "The values with spin–orbit coupling rest on a further run, with no atom moved. All the others leave it out. In our tests on six compounds, our DFT code and VASP differed by 0.01 eV per atom on average in the coupling's effect on the formation energy.", "The hull is built from a list of measured and predicted phases of these elements, in the same method. Most of those were relaxed by a learned potential and then loosely by DFT, which in a few left the potential's cell as it was.", "In our tests the cohesive energies of 22 transition metals missed by 0.4 eV per atom on average, and a compound carries its elements' errors in proportion.", "The states at the Fermi level are averaged over about 0.1 eV.", "A label such as Ca1 counts that element's sites, in the structure's order.", "The formation energy is relative to fcc Ca, fcc Ir and fcc Ag."], "values": {"formation_energy_eV_per_atom": -0.319, "energy_above_hull_meV_per_atom": 1, "cohesive_energy_eV_per_atom": 3.37, "band_gap_eV": 0.0, "states_at_fermi_level_per_eV_per_atom": 0.53, "unenhanced_sommerfeld_coefficient_mJ_per_K2_per_mol_of_atoms": 1.24, "density_g_per_cm3": 4.4, "volume_Å3_per_atom": 28.96, "magnetic_order": "none", "formation_energy_with_spin_orbit_eV_per_atom": -0.306, "band_gap_with_spin_orbit_eV": 0.0, "states_at_fermi_level_with_spin_orbit_per_eV_per_atom": 0.54, "dimensions_of_bonding": 3, "is_polar": false, "nearest_neighbours_Å": {"Ca–Ir": 2.9, "Ca–Ag": 3.13}, "neighbours": {"Ca1": "2 Ir at 2.95 and 2.96 Å, 2 Ag at 3.19 and 3.22 Å and 8 Ca at 3.44 to 3.90 Å", "Ca2": "2 Ir at 2.90 and 2.94 Å, 2 Ag at 3.13 and 3.29 Å and 8 Ca at 3.44 to 3.84 Å", "Ir": "8 Ca at 2.90 to 2.96 Å and 2 Ir at 3.20 Å", "Ag": "8 Ca at 3.13 to 3.29 Å"}, "lowest_mixture_of_other_formulas": [{"formula": "Ca3Ir", "space_group": "Pnma", "share_of_atoms": 0.667, "formation_energy_eV_per_atom": -0.327, "structure_is_from": "Alexandria"}, {"formula": "CaAg", "space_group": "Cmcm", "share_of_atoms": 0.333, "formation_energy_eV_per_atom": -0.306, "structure_is_from": "the Materials Project"}], "energy_above_that_mixture_meV_per_atom": 1}, "structure": {"cell": {"a": 9.296, "b": 13.641, "c": 6.404, "beta": 121.15}, "sites": [["Ca", "8f", 0.1156, 0.1691, 0.086], ["Ca", "8f", 0.2125, 0.4377, 0.2898], ["Ir", "4e", 0, 0.0008, 0.25], ["Ag", "4e", 0, 0.637, 0.25]], "relaxed_in": "r²SCAN", "before_relaxation": {"source": "a calculated one from the Alexandria database", "space_group": "C2/c", "cell": {"a": 9.305, "b": 13.682, "c": 6.4, "beta": 120.4}, "sites": [["Ca", "8f", 0.1151, 0.1695, 0.0847], ["Ca", "8f", 0.213, 0.4366, 0.294], ["Ir", "4e", 0, 0.0007, 0.25], ["Ag", "4e", 0, 0.6362, 0.25]]}}, "notes_on_the_results": {"notes": ["Another structure of this formula, one built by analogy with a form of Ca₄IrSn, in space group P-1, lies 1 meV per atom above the crystal, which counts as a tie, and has nearly the same volume.", "The relaxed crystal is itself among the listed phases, one from Alexandria.", "No lower state came from starting with parallel spins."]}, "run_times": {"relaxation_and_ground_state": ["The learned potential PET-MAD, first guess at the structure, which DFT may not use (12 atoms): 13 s on 4 vCPUs (Intel Xeon).", "Our DFT code, r²SCAN single point, 2 runs (12 atoms): 19 s (105 k-points, light settings) and 47 s (36 k-points, spin-polarised) on 4 vCPUs (AMD EPYC).", "Our DFT code, r²SCAN single point, 3 runs (12 atoms): from 13 s to 15 s (both of those: 105 k-points, spin-polarised, light settings) on 16 vCPUs (AMD EPYC), summing to 42 s.", "Our DFT code, r²SCAN relaxation (12 atoms, 120 k-points, 5 steps): 18 s on 16 vCPUs (AMD EPYC).", "Our DFT code, r²SCAN single point with band energies (12 atoms, 150 k-points, bands at 186 k-points): 21 s on 16 vCPUs (AMD EPYC).", "Our DFT code, r²SCAN single point with density of states (12 atoms, 60 k-points, 480-point k-mesh for the density of states): 18 s on 16 vCPUs (AMD EPYC).", "Our DFT code, r²SCAN+SOC single point with density of states (12 atoms, 60 k-points, 480-point k-mesh for the density of states): 53 s on 16 vCPUs (AMD EPYC).", "Together these used 46 vCPU-minutes."]}}